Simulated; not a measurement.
{"formula": "Ti3Al", "space_group": "Pm-3m", "property": "magnetic ground state among collinear orders", "method": {"name": "r²SCAN", "program": "dft", "known_error": "On metals with no moment on V to Ni or in an f shell in our tests, it told rightly whether a magnet has a net moment or is an antiferromagnet in 4 of 7, gave moments to 7 of 18 that have no magnetic order, and made weak magnets' moments several times too large. Its competing phases and elements may have used one too. Put on one zero, their energies agreed within 0.13 meV per atom in nine of ten, but about one magnetic run in fifty ended in another state."}, "notes": ["The moments are spins alone, and a site's is that within a sphere whose radius is about 0.4 of its atom's shortest bond."], "caution": "Some of these results are doubtful; see the notes after them.", "values": {"magnetic_order": "antiferromagnetic", "kind_of_order_is_decided_in_this_method": true, "net_moment_μB_per_formula_unit": 0.0, "list_of_orders": [{"order": "the ground state's order (spins opposed in all of the Ti–Ti pairs at 2.86 Å)", "energy_meV_per_magnetic_atom": -4.6}, {"order": "spins opposed in half of the Ti–Ti pairs at 2.86 Å", "energy_meV_per_magnetic_atom": -0.6}, {"order": "no moments", "energy_meV_per_magnetic_atom": 0}]}, "structure": {"cell": {"a": 4.048}, "sites": [["Ti", "3c", 0, 0.5, 0.5], ["Al", "1a", 0, 0, 0]], "relaxed_in": "r²SCAN", "starting_structure": "a calculated one from the Alexandria database"}, "ground_state": {"method": "r²SCAN", "program": "dft", "energy_above_hull_meV_per_atom": 28}, "notes_on_the_results": {"notes": ["By their coarse meshes of k-points, the list's energies can be several meV off.", "The crystal lies 28 meV per atom above another structure of this formula, one from the Materials Project in space group P6_3/mmc.", "Spins are opposed in all of the Ti–Ti pairs at 2.86 Å and in 1/3 at 4.05 Å. DFT often gives a metal weak moments that the real one lacks, so this one's may not be real.", "This is the lowest state found from seven collinear starts. The list's distances and energies, per magnetic atom, are from rougher runs with fewer k-points, on the structure relaxed from parallel spins. With the two compared states relaxed and with the full k-points, this state lies 4.9 meV per magnetic atom below the state without moments. The atoms that count as magnetic here are 2/3 of the Ti.", "In its magnetic order, a distortion strains the crystal by up to 0.4%, which is averaged out in the structure that is given."]}}